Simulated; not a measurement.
{"formula": "BaCu2S2", "space_group": "Pnma", "property": "elastic stiffness", "method": {"name": "r²SCAN, from the stresses under strains of about 1% with the atoms relaxed, at 0 K", "program": "dft", "known_error": "In our tests of r²SCAN on semiconductors and insulators without moments, the bulk modulus was typically 6% from the measured one (167 crystals), and the shear modulus 4%, mostly too high (57)."}, "notes": ["The constants are the independent ones, in Voigt's notation, with x along a and y in the plane of a and b.", "The first three moduli are a polycrystal's, as Hill's means of Reuss's and Voigt's bounds, and they give the sound speeds and the Debye temperature. The hydrostatic bulk modulus is a single crystal's, in the limit of zero pressure. The minimum conductivity is Cahill's estimate of what vibrations alone would carry in the same solid fully disordered, at high temperature, and isn't the crystal's.", "An elastically stable crystal can still have unstable vibrations.", "The remaining notes are on the crystal's structure and ground state.", "A real form can lie above another if it is made at high pressure or temperature. DFT can also misrank two forms, as r²SCAN puts rutile above anatase, and hcp Co above bcc.", "r²SCAN puts Cu's and Ag's filled d levels too high, so such a compound's gap is typically 0.6 to 1.1 eV too narrow, and can close."], "structure": {"cell": {"a": 9.238, "b": 4.026, "c": 10.356}, "sites": [["Ba", "4c", 0.2394, 0.25, 0.1759], ["Cu", "4c", 0.0567, 0.25, 0.8858], ["Cu", "4c", 0.0828, 0.25, 0.4561], ["S", "4c", 0.3433, 0.25, 0.4586], ["S", "4c", 0.4814, 0.25, 0.8332]], "relaxed_in": "r²SCAN", "starting_structure": "a measured one from the Crystallography Open Database"}, "values": {"bulk_modulus_GPa": 73.3, "shear_modulus_GPa": 35.3, "young_modulus_GPa": 91.3, "poisson_ratio": 0.29, "elastically_stable": true, "elastic_constants_GPa": {"C11": 98.9, "C12": 54.3, "C13": 55.7, "C22": 128, "C23": 41.5, "C33": 132, "C44": 37.0, "C55": 29.4, "C66": 45.9}, "density_g_per_cm3": 5.67, "hydrostatic_bulk_modulus_GPa": 73.1, "bulk_modulus_bounds_GPa": [73.1, 73.6], "shear_modulus_bounds_GPa": [34.3, 36.3], "universal_anisotropy_index": 0.3, "bulk_over_shear_modulus": 2.08, "young_moduli_along_x_y_z_GPa": [63.7, 97.0, 99.7], "linear_compressibilities_along_x_y_z_per_TPa": [5.64, 4.16, 3.88], "longitudinal_sound_speed_km_per_s": 4.61, "transverse_sound_speed_km_per_s": 2.5, "mean_sound_speed_km_per_s": 2.79, "debye_temperature_K": 309, "minimum_lattice_thermal_conductivity_W_per_m_K": 0.74}, "ground_state": {"method": "r²SCAN", "program": "dft", "energy_above_hull_meV_per_atom": 9, "magnetic_order": "none"}, "notes_on_the_results": {"notes": ["The remaining notes are on the crystal's structure and ground state.", "The crystal lies 9 meV per atom above another structure of this formula, one from our own calculations in space group P2_1/c."]}, "run_times": {"this_property": ["r²SCAN relaxation in a fixed cell for the elastic constants, 7 runs (20 atoms, 60 k-points): from 12 s (2 steps) to 25 s (5 steps) on 16 vCPUs (AMD EPYC), summing to 2.3 min."]}}